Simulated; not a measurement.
{"material": "amorphous In₈₉Hf₁₁ oxide", "nominal_atomic_percent": {"Hf": 4.31, "In": 34.83, "O": 60.86}, "how_its_cells_were_made": "The learned potential PET-MAD-S 1.6 cooled 6 melts of about 98 atoms (starting temperature 3100 to 3500 K) at 70 to 220 K/ps, with its pressure corrected to DFT's, to 45% of their starting temperature, and then to 300 K in a few ps. VASP, in r²SCAN+rVV10 without spin, then relaxed each glass's atoms and volume at 0 K. Springs kept the hot anions from pairing. So fast a quench leaves more disorder than a real glass has, and the composition may really crystallise or unmix.", "cell": "Number 2 of 5. One cell's values scatter about the glass's.", "atoms_in_the_cell": {"Hf": 5, "In": 34, "O": 61}, "structure": {"method": "A learned potential's quench, last relaxed in r²SCAN+rVV10 by our DFT code.", "cubic_cell_side_angstrom": 11.011, "positions_angstrom": {"Hf": [[8.24, 7.45, 2.89], [2.38, 8.71, 4.83], [10.13, 2.12, 3.46], [3.18, 5.53, 6.93], [0.3, 5.45, 5.11]], "In": [[1.59, 9.91, 10.64], [1.61, 2.4, 5.5], [3.22, 7.33, 10.27], [10.62, 9.87, 3.05], [7.26, 9.35, 0.19], [9.19, 4.11, 1.13], [0.71, 2.06, 9.15], [3.61, 3.78, 0.55], [6.15, 10.87, 7.74], [5.01, 3.23, 4.24], [5.56, 8.03, 5.39], [0.65, 7.95, 7.67], [9.54, 10.74, 8.67], [4.62, 0.2, 4.97], [8.71, 8.0, 6.22], [8.27, 4.89, 4.41], [6.67, 5.65, 0.1], [7.54, 2.5, 9.67], [3.46, 5.76, 3.38], [0.54, 6.87, 1.98], [9.29, 5.03, 8.18], [2.44, 10.57, 7.66], [9.77, 0.83, 0.63], [2.33, 0.86, 2.51], [6.18, 4.94, 6.99], [6.02, 1.98, 1.45], [7.96, 2.26, 6.36], [3.82, 2.24, 8.54], [6.39, 7.67, 8.59], [4.83, 9.21, 2.33], [7.66, 10.97, 4.15], [4.6, 10.93, 10.61], [1.01, 5.18, 10.01], [9.87, 7.67, 10.59]], "O": [[5.67, 3.71, 0.14], [2.3, 8.77, 8.85], [9.17, 9.97, 10.66], [0.75, 0.79, 3.89], [5.01, 6.75, 7.05], [2.6, 5.67, 0.53], [4.24, 0.62, 7.16], [5.2, 6.65, 10.03], [5.62, 1.46, 9.45], [1.83, 1.68, 7.39], [9.55, 4.48, 6.04], [7.92, 2.02, 0.65], [10.62, 6.59, 8.98], [7.95, 0.88, 8.06], [3.3, 10.27, 3.44], [9.74, 1.66, 9.74], [7.56, 3.59, 7.89], [4.1, 7.68, 3.7], [0.28, 3.45, 4.33], [5.99, 9.72, 4.07], [0.97, 7.95, 0.11], [8.28, 4.52, 10.25], [0.56, 10.89, 9.02], [2.17, 6.92, 5.75], [1.45, 5.67, 3.38], [7.3, 6.87, 4.71], [6.74, 3.78, 5.33], [1.65, 4.4, 6.29], [6.52, 0.75, 5.83], [2.92, 0.43, 9.64], [9.71, 8.22, 1.73], [2.38, 6.12, 8.67], [1.06, 8.48, 3.31], [9.71, 8.93, 7.83], [0.75, 10.9, 1.27], [10.55, 7.0, 6.16], [8.6, 3.37, 3.08], [3.77, 1.64, 1.19], [4.38, 4.19, 2.48], [6.66, 8.2, 1.84], [3.62, 9.15, 0.48], [3.98, 9.36, 5.95], [6.0, 1.55, 3.44], [9.16, 0.28, 2.6], [7.74, 6.35, 7.54], [8.89, 9.09, 4.28], [10.66, 2.56, 1.5], [6.85, 8.95, 6.89], [5.95, 9.61, 9.47], [10.59, 5.62, 0.59], [5.99, 10.77, 1.14], [2.37, 3.22, 9.93], [9.15, 1.26, 5.06], [4.41, 4.02, 7.68], [3.35, 1.91, 4.46], [7.79, 7.48, 10.3], [1.26, 9.57, 6.24], [7.77, 5.7, 1.89], [9.81, 6.15, 3.63], [10.94, 3.93, 8.77], [4.26, 4.97, 5.15]]}}, "density": {"method": "The volume that VASP's r²SCAN+rVV10 gave after the learned potential's quench.", "known_error": "It was 4% from the measured density (root mean square) in 45 oxide glasses and dense films.", "g_per_cm3": 7.18}, "thermal_conductivity": {"method": "Calculated by the harmonic theory of Allen and Feldman, in r²SCAN+rVV10 without spin, by our plane-wave PAW DFT code. That relaxed the cell's atoms again at its volume, to 0.003 eV/Å, and found its force constants by perturbation theory, at 500 eV and Γ. They were interpolated to 4×4×4 wavevectors, with the long-ranged forces of the Born charges. A mode's diffusivity sums its couplings to the others by the heat flux, and we gave that sum's delta function a Gaussian's standard deviation of 1 meV, which is four spacings of the lower half of the modes. The modes have Bose–Einstein statistics, and the structure is frozen at every temperature. Anharmonicity, the long free paths of sound waves, any electrons' heat and a film's interfaces are left out.", "known_error": "It usually reads low, and it failed its check on films. For about 55 bulk oxide glasses at room temperature, it gave a median 0.8 of the measured value, and 0.65 to 1.1 for eight in ten. About a quarter of those were measured as diffusivities, which we multiplied by our own heat capacities. For 19 oxide and nitride films the median was 0.8 too, but that range was 0.5 to 1.6, and it predicted the changes between one laboratory's films no better than assuming none. In–Zn and In–Ga–Zn oxides read 0.45 to 0.75, and no oxide of Hf or Zr could be checked. Other temperatures are nearly unchecked, and the cold values can be much lower still, as Si₃N₄'s was at 100 K.", "at_300_k_w_per_m_k": 0.807, "along_x_y_and_z_at_300_k_w_per_m_k": [0.786, 0.816, 0.819], "by_temperature_w_per_m_k": {"100 K": 0.434, "150 K": 0.582, "200 K": 0.686, "250 K": 0.758, "300 K": 0.807, "400 K": 0.866, "500 K": 0.897, "600 K": 0.915}}, "dielectric_response": {"method": "Perturbation theory in r²SCAN+rVV10 by our DFT code, on a shifted 2×2×2 mesh, with the ions' part from the harmonic modes at Γ. One soft mode can dominate that part in a cell.", "known_error": "These weren't themselves checked against measurements. In 356 oxide cells both constants were a median 2% above those of a method in VASP, whose static constant erred by about 25% against measured oxides. That one was 1.6 to 1.8 times too high for five of nine films with much La or Zr, and only 0.4 to 0.6 of the four highest measured constants, those of Nb₂O₅, SrTa₂O₆, LaLuO₃ and a bismuth borate.", "electronic_dielectric_constant": 4.44, "static_dielectric_constant": 17.0, "mean_born_charges_e": {"Hf": 5.01, "In": 3.28, "O": -2.24}}, "notes_on_the_results": {"remarks": ["2 of the 6 melts showed Bragg peaks at first, and ended amorphous only when cooled again, faster.", "One melt gave no relaxation. The relaxation stalled."]}, "run_times": ["r²SCAN+rVV10 relaxation, perturbation theory with a field and Allen–Feldman sums in our DFT code (100 atoms): 730 s on 16 vCPUs (AMD EPYC)."]}